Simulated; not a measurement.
{"formula": "MgRuGa2", "space_group": "Cmcm", "property": "orbital make-up of the electronic states", "method": {"name": "r²SCAN, with Löwdin's projections of the states", "program": "our DFT code", "known_error": "In our tests on 61 crystals, our DFT code and VASP agreed within 0.05 eV on a centre and 1 point on a share nine times in ten, but another choice of orbitals often changes a share by 10 to 60% of itself, and typically moves a centre by 0.1 eV, or by 0.3 for an early metal's d and 0.7 for a metal's p."}, "notes": ["Our DFT code projects the states on free atoms' orbitals, made orthogonal by Löwdin's method, and our own script averages over energy, so counts and shares are approximate.", "A shell's centre is the mean energy of the middle 80% of its filled states, over all its element's atoms, and its marks are the means around their 10% and 90% points. Its count includes its share of the bonds, so a formally empty shell has one too.", "Energies are from the Fermi level, and states are counted down to −12 eV, or −17 for Ga 4s and Ga 4p. A shell may have gaps between its marks, so its centre is a mean and needn't be a level. Weight in a distant band can pull a mark far out, and the centre too.", "Densities of states are of both spins, and are converged to about 5%, except beside narrow peaks and in dips. Those at the Fermi level are averaged over about 0.1 eV, so beside a steep edge they take in its tail.", "The rest of the states lies in shells that aren't named, such as most elements' outer s, or in no orbital, as between the atoms. Most metals' empty p shells aren't projected on, so their neighbours' counts and shares take in part of that weight."], "values": {"filled_shells": {"Ru 4d": {"electrons_per_atom": 7.7, "centre_eV": -1.97, "lower_mark_eV": -4.2, "upper_mark_eV": -0.8}, "Ga 4s": {"electrons_per_atom": 1.2, "centre_eV": -6.23, "lower_mark_eV": -9.2, "upper_mark_eV": -2.0}, "Ga 4p": {"electrons_per_atom": 2.3, "centre_eV": -3.28, "lower_mark_eV": -7.5, "upper_mark_eV": -0.5}}, "states_at_the_fermi_level_per_eV_per_atom": 0.28, "mean_states_per_eV_per_atom_in_ranges_from_the_fermi_level": {"−1.5 to 0 eV": 0.75, "−0.3 to 0 eV": 0.4, "0 to 0.3 eV": 0.24, "0 to 1.5 eV": 0.32}, "shares_at_the_fermi_level_percent": {"Ga 4p": 52, "Ru 4d": 33, "Ga 4s": 4, "the rest": 10}, "states_at_the_fermi_level_per_eV_per_atom_of_its_element": {"Ru 4d": 0.37, "Ga 4s": 0.023, "Ga 4p": 0.29}}, "structure": {"cell": {"a": 3.256, "b": 9.857, "c": 8.051}, "sites": [["Mg", "4c", 0, 0.0442, 0.25], ["Ru", "4c", 0, 0.7658, 0.25], ["Ga", "8f", 0, 0.3589, 0.0384]], "relaxed_in": "r²SCAN", "starting_structure": "a calculated one from the Alexandria database"}, "ground_state": {"method": "r²SCAN", "program": "our DFT code", "energy_above_hull_meV_per_atom": 72, "magnetic_order": "none"}, "notes_on_the_results": {"notes": ["Within 1.5 eV of the Fermi level the density of states, per eV and atom and averaged over about 0.1 eV, is highest (1.35) at −1.40 eV. It stays above half of that from −2.88 to −0.68 eV, which reaches beyond those 1.5 eV. Within 1.5 eV of the Fermi level it is lowest (0.23) at +0.10 eV.", "The remaining notes are on the crystal's structure and ground state.", "The crystal lies 72 meV per atom above another structure of this formula, one built by analogy with a form of MgCoGa₂, in space group P2_1/c."]}, "run_times": {"this_property": ["Our DFT code, r²SCAN single point with density of states (8 atoms, 605 k-points, 3,528-point k-mesh for the density of states): 37 s on 16 vCPUs (Intel Xeon)."]}}